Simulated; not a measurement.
{"material": "Rh(111) on KBr(001) (rock salt structure)", "family": "metal films on oxides and halides", "design": {"metal": "Rh(111)", "substrate": "KBr(001)"}, "interface": "Rh(111) on KBr(001) (rock salt structure)", "metal_structure": "fcc", "model": "A clean film on a clean face, at 0 K. It is strained to a common cell with at least six of its atoms to a layer, and never to a smaller one or a multiple of that, even where the two lattices match, so it usually meets the face at many different sites. The work of adhesion is the work to part them, or twice the metal's surface energy if that is less. The contact angle follows from it by the Young–Dupré equation.", "method": "r²SCAN+rVV10 with PAW at 450 eV, in the DFT code. The learned potential PET-MAD searched for the face's reconstruction and the film's placing, and DFT relaxed the lowest that it found, with the ceramic's lower half held and the film's outer layers rigid. There is no dipole correction. Each material's crystal and surface energy, and an insulator's band edges, were calculated once beforehand, and aren't among this design's timed runs.", "check_against_measurements": {"summary": "The work of adhesion was compared with published wetting, mostly read at second hand (Harding 1970, Ogino 1973, Li 1992, Gladkikh 2015, and others). Nearly all is of liquid drops, whose works were divided by 0.78, the median ratio of the liquids' measured tensions to the calculated surface energies. On 46 pairs, changes were 0.73 J/m² off, against 0.84 for predicting none, but changes of substrate alone were no better than predicting none, and Fe, Co and Ni on silica came out about 1 J/m² too low. So the least change is supported only for a change of metal. A single contact angle, fitted to all pairs, does better, at 0.60. Pairs that reacted in the laboratory were left out, though some are allowed here, such as Ti on MgO. The angle was not scored, and the height and the barrier are unchecked. Three pairs that were found later, on Y₂O₃ and BaTiO₃, were missed by 0.4 to 0.6 J/m², and leave those figures nearly as they are. Only 16 of the listed crystals were compared, so the rest are unchecked, as are films of Sb, Bi and compounds.", "properties": {"work of adhesion": {"bar": "missed, with an error in a change of 0.73 J/m² where at most 0.45 was allowed, and 73% of signs right where 80% were needed", "least_change_taken_as_resolved": "0.8 J/m²"}}, "failed": {"a work of adhesion's change between two substrates": "an error in a change of 0.68 J/m², against a bar of 0.45 and 0.60 for predicting no change"}}, "work_of_adhesion_J_per_m2": 0.59, "work_to_part_J_per_m2": 0.59, "work_to_part_before_sides_relax_J_per_m2": 0.64, "work_to_part_by_PET_MAD_J_per_m2": 0.27, "contact_angle_degrees": 141, "metal_surface_energy_J_per_m2": 2.67, "ceramic_surface_energy_mean_of_both_faces_J_per_m2": 0.19, "first_layer_above_highest_ceramic_atom_angstrom": 2.83, "first_layer_to_nearest_ceramic_atom": {"Rh–Br": {"least_angstrom": 2.72, "mean_angstrom": 3.51}, "Rh–K": {"least_angstrom": 3.14, "mean_angstrom": 3.67}}, "in_the_top_angstrom_of_a_cell_of_the_bare_face": "1 Br and 1 K", "area_angstrom2": 85.5, "film_principal_strains": [-0.0038, -0.014], "angle_as_laid_between_film_shortest_in_plane_bond_and_face_shortest_repeat_degrees": 0.0, "k_mesh": [6, 2, 1], "electron_barrier_with_HSE06_edges_eV": 2.24, "ceramic_HSE06_gap_on_its_mesh_eV": 5.69, "barrier_range_over_the_middle_atoms_eV": 0.28, "barrier_definition": "The bulk's HSE06 conduction edge, lined up on the electrostatic potential at the slab's middle atoms, less the slab's r²SCAN+rVV10 Fermi level. The range is the span of those atoms' line-ups. That span is between single sites of a thin, relaxed slab, and isn't the mean's error. In 173 test designs the innermost atoms alone moved the mean by at most about 0.25 eV.", "bulk_HSE06_and_r2SCAN_edges_seconds_on_16_CPUs": 6, "crystals": ["KBr is indexed in Fm-3m, with a = 6.537 Å, as DFT relaxed it. It started from the Crystallography Open Database's entry 9008650, which PET-MAD relaxed first."], "structure_relaxed_by_PET_MAD": {"cell_angstrom": [[4.622, 0.0, 0.0], [0.0, 18.488, 0.0], [0.0, 0.0, 27.14]], "elements": ["Br", "Br", "Br", "Br", "K", "K", "K", "K", "Br", "Br", "Br", "Br", "K", "K", "K", "K", "Br", "Br", "Br", "Br", "K", "K", "K", "K", "Rh", "Rh", "Rh", "Rh", "Rh", "Rh", "Rh", "Rh", "Rh", "Rh", "Rh", "Rh", "Rh", "Rh", "Rh", "Rh", "Rh", "Rh", "Rh", "Rh", "Rh", "Rh", "Rh", "Rh", "Rh", "Rh", "Rh", "Rh", "Rh", "Rh", "Rh", "Rh", "Rh", "Rh", "Rh", "Rh", "Rh", "Rh", "Rh", "Rh", "Rh", "Rh", "Rh", "Rh", "Rh", "Rh", "Rh", "Rh", "Rh", "Rh", "Rh", "Rh", "Rh", "Rh", "Rh", "Rh"], "positions_angstrom": [[2.312, 2.307, 5.5], [2.312, 6.929, 5.5], [2.312, 11.551, 5.5], [2.312, 16.173, 5.5], [0.002, 18.483, 5.517], [0.002, 4.617, 5.517], [0.002, 9.239, 5.517], [0.002, 13.861, 5.517], [0.0, 0.0, 8.8], [0.0, 4.622, 8.8], [0.0, 9.244, 8.8], [0.0, 13.866, 8.8], [2.311, 2.311, 8.8], [2.311, 6.933, 8.8], [2.311, 11.555, 8.8], [2.311, 16.177, 8.8], [2.325, 2.304, 12.058], [2.303, 6.825, 12.291], [2.288, 11.558, 12.283], [2.309, 16.279, 12.278], [0.008, 0.06, 12.064], [0.004, 4.542, 12.065], [-0.007, 9.193, 12.133], [-0.008, 13.917, 12.128], [6.806, 6.311, 14.979], [4.487, 4.985, 15.166], [6.808, 8.955, 15.131], [4.499, 7.628, 15.147], [6.806, 11.588, 14.943], [4.493, 10.273, 15.16], [6.807, 14.222, 15.129], [4.492, 12.906, 15.161], [6.805, 16.866, 14.992], [4.499, 15.55, 15.144], [6.805, 19.514, 15.087], [4.486, 18.194, 15.167], [6.805, 22.153, 15.091], [4.501, 20.833, 15.136], [3.715, 6.308, 17.288], [6.056, 4.996, 17.24], [3.724, 8.947, 17.294], [6.032, 7.625, 17.276], [3.711, 11.589, 17.289], [6.042, 10.277, 17.264], [3.724, 14.23, 17.293], [6.043, 12.9, 17.262], [3.716, 16.869, 17.288], [6.031, 15.552, 17.277], [3.722, 19.512, 17.292], [6.056, 18.182, 17.239], [3.723, 22.154, 17.292], [6.028, 20.833, 17.281], [5.255, 6.306, 19.453], [2.944, 4.986, 19.453], [5.255, 8.948, 19.453], [2.944, 7.627, 19.453], [5.255, 11.589, 19.453], [2.944, 10.268, 19.453], [5.255, 14.23, 19.453], [2.944, 12.91, 19.453], [5.255, 16.871, 19.453], [2.944, 15.551, 19.453], [5.255, 19.512, 19.453], [2.944, 18.192, 19.453], [5.255, 22.154, 19.453], [2.944, 20.833, 19.453], [6.796, 6.307, 21.64], [4.485, 4.986, 21.64], [6.796, 8.948, 21.64], [4.485, 7.627, 21.64], [6.796, 11.589, 21.64], [4.485, 10.268, 21.64], [6.796, 14.23, 21.64], [4.485, 12.91, 21.64], [6.796, 16.871, 21.64], [4.485, 15.551, 21.64], [6.796, 19.513, 21.64], [4.485, 18.192, 21.64], [6.796, 22.154, 21.64], [4.485, 20.833, 21.64]]}, "structure_relaxed_by_DFT": {"cell_angstrom": [[4.622, 0.0, 0.0], [0.0, 18.488, 0.0], [0.0, 0.0, 27.14]], "elements": ["Br", "Br", "Br", "Br", "K", "K", "K", "K", "Br", "Br", "Br", "Br", "K", "K", "K", "K", "Br", "Br", "Br", "Br", "K", "K", "K", "K", "Rh", "Rh", "Rh", "Rh", "Rh", "Rh", "Rh", "Rh", "Rh", "Rh", "Rh", "Rh", "Rh", "Rh", "Rh", "Rh", "Rh", "Rh", "Rh", "Rh", "Rh", "Rh", "Rh", "Rh", "Rh", "Rh", "Rh", "Rh", "Rh", "Rh", "Rh", "Rh", "Rh", "Rh", "Rh", "Rh", "Rh", "Rh", "Rh", "Rh", "Rh", "Rh", "Rh", "Rh", "Rh", "Rh", "Rh", "Rh", "Rh", "Rh", "Rh", "Rh", "Rh", "Rh", "Rh", "Rh"], "positions_angstrom": [[2.312, 2.307, 5.5], [2.312, 6.929, 5.5], [2.312, 11.551, 5.5], [2.312, 16.173, 5.5], [0.002, 18.483, 5.517], [0.002, 4.617, 5.517], [0.002, 9.239, 5.517], [0.002, 13.861, 5.517], [0.0, 0.0, 8.8], [0.0, 4.622, 8.8], [0.0, 9.244, 8.8], [0.0, 13.866, 8.8], [2.311, 2.311, 8.8], [2.311, 6.933, 8.8], [2.311, 11.555, 8.8], [2.311, 16.177, 8.8], [2.271, 2.304, 12.07], [2.257, 6.823, 12.254], [2.254, 11.561, 12.248], [2.26, 16.293, 12.26], [-0.039, 0.075, 12.026], [-0.04, 4.542, 12.028], [-0.041, 9.195, 12.063], [-0.038, 13.921, 12.065], [6.816, 6.318, 14.975], [4.501, 4.984, 15.147], [6.821, 8.95, 15.121], [4.501, 7.627, 15.129], [6.815, 11.589, 14.969], [4.501, 10.269, 15.139], [6.821, 14.228, 15.12], [4.501, 12.909, 15.141], [6.815, 16.86, 14.975], [4.501, 15.551, 15.128], [6.818, 19.519, 15.078], [4.5, 18.193, 15.147], [6.818, 22.148, 15.085], [4.502, 20.833, 15.119], [3.716, 6.308, 17.275], [6.049, 4.992, 17.25], [3.732, 8.947, 17.292], [6.038, 7.626, 17.271], [3.714, 11.588, 17.273], [6.042, 10.272, 17.264], [3.732, 14.23, 17.292], [6.043, 12.905, 17.264], [3.717, 16.869, 17.276], [6.038, 15.552, 17.272], [3.726, 19.512, 17.286], [6.05, 18.186, 17.247], [3.727, 22.154, 17.287], [6.036, 20.833, 17.28], [5.263, 6.306, 19.437], [2.952, 4.986, 19.437], [5.263, 8.947, 19.437], [2.952, 7.627, 19.437], [5.263, 11.589, 19.437], [2.952, 10.268, 19.437], [5.263, 14.23, 19.437], [2.952, 12.909, 19.437], [5.263, 16.871, 19.437], [2.952, 15.55, 19.437], [5.263, 19.512, 19.437], [2.952, 18.192, 19.437], [5.263, 22.153, 19.437], [2.952, 20.833, 19.437], [6.804, 6.306, 21.624], [4.492, 4.986, 21.624], [6.804, 8.948, 21.624], [4.492, 7.627, 21.624], [6.804, 11.589, 21.624], [4.492, 10.268, 21.624], [6.804, 14.23, 21.624], [4.492, 12.909, 21.624], [6.804, 16.871, 21.624], [4.492, 15.55, 21.624], [6.804, 19.512, 21.624], [4.492, 18.192, 21.624], [6.804, 22.154, 21.624], [4.492, 20.833, 21.624]]}, "notes_on_the_results": {"warnings": ["The ceramic itself would cleave for less than the work of adhesion, at 0.37 J/m²."]}, "run_times": ["search of a film's placings with PET-MAD (80 atoms): 59 s on 16 vCPUs (AMD EPYC).", "r²SCAN+rVV10 relaxation of a slab, 5 runs (24 to 80 atoms): 32 to 526 s each on 16 vCPUs (AMD EPYC, Intel Xeon).", "r²SCAN+rVV10 levels of a slab (80 atoms): 68 s on 16 vCPUs (AMD EPYC)."]}